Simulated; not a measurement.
{"formula": "Pb3Nb4O13", "space_group": "R3m", "property": "orbital make-up of the electronic states", "method": {"name": "r²SCAN, with Löwdin's projections of the states", "program": "our DFT code", "known_error": "In our tests on 61 crystals, our DFT code and VASP agreed within 0.05 eV on a centre and 1 point on a share nine times in ten, but another choice of orbitals often changes a share by 10 to 60% of itself, and typically moves a centre by 0.1 eV, or by 0.3 for an early metal's d and 0.7 for a metal's p."}, "notes": ["Our DFT code projects the states on free atoms' orbitals, made orthogonal by Löwdin's method, and our own script averages over energy, so counts and shares are approximate.", "A shell's centre is the mean energy of the middle 80% of its filled states, over all its element's atoms, and its marks are the means around their 10% and 90% points. Its count includes its share of the bonds, so a formally empty shell has one too.", "What a shell has below the lowest energy that is counted, as in the 2s bands of N, O and F, is left out, so its count can be short.", "Energies are from the valence-band top, and states are counted down to −12 eV, or −17 for Pb 6s. A shell may have gaps between its marks, so its centre is a mean and needn't be a level. Weight in a distant band can pull a mark far out, and the centre too.", "The shares of the highest filled and the lowest empty state are means over any states that are degenerate with them. Those within 0.3 eV can differ, since a flatter band nearby can outweigh that state.", "The rest of the states lies in shells that aren't named, such as most elements' outer s, or in no orbital, as between the atoms. Most metals' empty p shells aren't projected on, so their neighbours' counts and shares take in part of that weight.", "These states are calculated without spin–orbit coupling, which would split Pb 6p.", "The remaining notes are on the crystal's structure and ground state.", "In a wide-gap oxide of Ti, V, Nb, Ta, Mo or W, the gap in r²SCAN is typically 0 to 15% below the measured edge of absorption, by our tests."], "caution": "The crystal's structure or ground state is in some doubt; see the notes after the results.", "structure": {"cell": {"a": 7.486, "c": 18.506}, "sites": [["Pb", "9b", 0.1632, 0.8368, 0], ["Nb", "3a", 0, 0, 0.6749], ["Nb", "9b", 0.1675, 0.8325, 0.5086], ["O", "3a", 0, 0, 0.0288], ["O", "9b", 0.1226, 0.8774, 0.8725], ["O", "9b", 0.1281, 0.8719, 0.6227], ["O", "9b", 0.2095, 0.7905, 0.411], ["O", "9b", 0.2123, 0.7877, 0.1643]], "relaxed_in": "r²SCAN", "starting_structure": "a calculated one from the Materials Project"}, "values": {"filled_shells": {"Pb 6s": {"electrons_per_atom": 1.8, "centre_eV": -5.14, "lower_mark_eV": -7.2, "upper_mark_eV": -0.4}, "Pb 6p": {"electrons_per_atom": 0.9, "centre_eV": -2.5, "lower_mark_eV": -4.9, "upper_mark_eV": -0.5}, "Nb 4d": {"electrons_per_atom": 2.5, "centre_eV": -3.74, "lower_mark_eV": -5.3, "upper_mark_eV": -1.6}, "O 2p": {"electrons_per_atom": 4.9, "centre_eV": -2.38, "lower_mark_eV": -4.8, "upper_mark_eV": -0.7}}, "shares_within_0.3_eV_of_the_valence_band_top_percent": {"O 2p": 70, "Pb 6s": 18, "Pb 6p": 8, "Nb 4d": 3, "the rest": 1}, "shares_within_0.3_eV_of_the_conduction_band_bottom_percent": {"Nb 4d": 77, "O 2p": 14, "Pb 6p": 6, "the rest": 3}, "shares_of_the_highest_filled_state_percent": {"O 2p": 69, "Pb 6s": 20, "Pb 6p": 8, "Nb 4d": 2, "the rest": 1}, "shares_of_the_lowest_empty_state_percent": {"Nb 4d": 82, "O 2p": 11, "Pb 6p": 4, "the rest": 3}}, "ground_state": {"method": "r²SCAN", "program": "our DFT code", "energy_above_hull_meV_per_atom": 9, "magnetic_order": "none"}, "notes_on_the_results": {"notes": ["The remaining notes are on the crystal's structure and ground state.", "The crystal lies 9 meV per atom above another structure of this formula, one from the Materials Project in space group Pmma."]}, "run_times": {"this_property": ["Our DFT code, r²SCAN single point with density of states (20 atoms, 4×4×4 k-mesh, 9×9×9 k-mesh for the density of states): 46 s on 16 vCPUs (Intel Xeon)."]}}